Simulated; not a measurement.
{"formula": "La2Ni2O5", "space_group": "C2/c", "property": "effective masses", "method": {"name": "r²SCAN+U without spin–orbit coupling or phonons, as the bare bands' conductivity masses, averaged over each edge's carriers at 300 K", "program": "The DFT code and BoltzTraP2 26.3.1"}, "notes": ["A carrier's mass is the harmonic mean over directions.", "The distance to the next band is the least at one k-point, among the states within 0.1 eV of the edge.", "The moments are held in their order, which a real crystal may have lost at 300 K. Another order, even of nearly the same energy, can halve or double a heavy mass.", "These masses can depend strongly on the U, and with the same U two codes differed by a quarter in one of our tests. Real carriers in such a crystal may hop as small polarons, which are left out.", "Coordinates of k are in the reciprocal axes of the conventional cell.", "The remaining notes are on the crystal's structure and ground state.", "In our tests on oxides of divalent Mn or Ni, the gap in r²SCAN with a U was mostly too narrow, by up to 1.8 eV.", "r²SCAN+U can choose the wrong magnetic order, or give one to a crystal that really has none."], "caution": "Some of these results are doubtful; see the notes after them.", "structure": {"cell": {"a": 7.843, "b": 7.814, "c": 7.506, "beta": 94.43}, "sites": [["La", "8f", 0.2484, 0.2382, 0.2493], ["Ni", "4a", 0, 0, 0], ["Ni", "4b", 0, 0.5, 0], ["O", "4e", 0, 0.5581, 0.25], ["O", "8f", 0.0314, 0.2327, 0.456], ["O", "8f", 0.2318, 0.0361, 0.9754]], "relaxed_in": "r²SCAN+U (U = 2.4 eV on Ni)", "starting_structure": "a calculated one from the Materials Project"}, "values": {"electron_mass_mₑ": 2.4, "electron_masses_by_direction_mₑ": {"at 3° from a": 1.6, "along b": 1.8, "at 3° from the normal to the ab plane": 11}, "electron_density_of_states_mass_mₑ": 2.9, "effective_density_of_conduction_states_at_300_K_per_cm3": 1.2e+20, "conduction_bottom_at": "zone-boundary point k = (1, 0, 0)", "distance_to_the_next_conduction_band_of_its_spin_eV": 0.08, "hole_mass_mₑ": 3.4, "hole_masses_by_direction_mₑ": {"along b": 2.3, "along a": 3.2, "normal to the ab plane": 7.2}, "hole_density_of_states_mass_mₑ": 4.0, "effective_density_of_valence_states_at_300_K_per_cm3": 2e+20, "valence_top_at": "zone-boundary point k = (0.5, 0.5, −0.5)", "distance_to_the_next_valence_band_of_its_spin_eV": 0.22}, "ground_state": {"method": "r²SCAN+U", "program": "dft", "energy_above_hull_meV_per_atom": 92, "magnetic_order": "antiferromagnetic"}, "notes_on_the_results": {"notes": ["HSE06 puts the conduction bottom at Γ, so the electrons' masses may differ from these.", "The remaining notes are on the crystal's structure and ground state.", "Another structure of this formula, one from the Materials Project in space group Ima2, lies 15 meV per atom below the crystal."], "on_the_method": {"known_error": "We have no test on magnets or on bands as narrow as its holes', whose masses depend strongly on the functional and the U, and whose real carriers often hop as small polarons."}}, "run_times": {"this_property": ["r²SCAN+U single point with band energies, 5 runs (18 atoms, 192 k-points, spin-polarised): from 73 s (bands at 132 k-points) to 3.2 min (bands at 320 k-points) on 16 vCPUs, summing to 9.6 min.", "BoltzTraP2, band interpolation and Boltzmann transport (18 atoms, 14 bands, 667 irreducible k-points): 14 s on 4 vCPUs (Intel Xeon).", "Together these used 2.6 vCPU-hours."]}}